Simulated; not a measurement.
{"formula": "Mg3Mn4O7", "space_group": "Immm", "property": "relaxed structure and formation energy", "method": {"name": "r²SCAN+U (U = 1.7 eV on Mn)", "program": "dft", "known_error": "On oxides and halides with a U in our tests, it missed measured formation enthalpies by 0.03 eV per atom and volumes by 1% on average. Its competing phases and elements may have used any of our builds. Put on one zero, their energies agreed within 0.13 meV per atom in nine of ten, but about one magnetic run in fifty ended in another state."}, "notes": ["A learned potential took the relaxation's first steps, and DFT finished it. No distortion of lower symmetry was looked for, except any that an order of spins or orbitals brings, so the crystal may be unstable against one.", "The hull is built from a list of measured and predicted phases of these elements, in the same method. Most of those were relaxed by a learned potential and then loosely by DFT, which in a few left the potential's cell as it was.", "The energies of the metals with a U, and of O₂, F₂ and Cl₂, each have a shift that is fitted to measured formation enthalpies.", "A label such as Mg1 counts that element's sites, in the structure's order.", "The formation energy is relative to hcp Mg, Mn's fitted energy and O₂'s fitted energy.", "Our list of phases has no other structure of this formula, so none was compared.", "The relaxed crystal is itself among the listed phases, one from the Materials Project.", "Its gap is called direct or indirect in the zone of the magnetic cell, which is twice as large as the crystal's primitive cell and folds its bands.", "In our tests on oxides of divalent Mn or Ni, the gap in r²SCAN with a U was mostly too narrow, by up to 1.8 eV.", "r²SCAN+U can choose the wrong magnetic order, or give one to a crystal that really has none."], "values": {"formation_energy_eV_per_atom": -2.405, "energy_above_hull_meV_per_atom": 27, "band_gap_eV": 2.51, "gap_is_direct": false, "least_direct_gap_eV": 2.57, "density_g_per_cm3": 4.66, "volume_Å3_per_atom": 10.3, "magnetic_order": "antiferromagnetic", "kind_of_order_is_decided_in_this_method": true, "net_moment_μB_per_formula_unit": 0.0, "dimensions_of_bonding": 3, "is_polar": false, "nearest_neighbours_Å": {"Mg–O": 2.11, "Mn–O": 2.17}, "neighbours": {"Mg1 and Mg2": "6 O at 2.11 to 2.18 Å [MgO₆ octahedron]", "Mn1": "6 O (4 at 2.18 and 2 at 2.26 Å) [MnO₆ octahedron, angles 85 to 93°]", "Mn2": "6 O (2 at 2.17 and 4 at 2.18 Å) [MnO₆ octahedron]", "O1 and O4": "4 Mn at 2.17 to 2.18 Å and 2 Mg at 2.18 Å", "O2": "4 Mg (2 at 2.16 and 2 at 2.17 Å) and 2 Mn at 2.18 Å", "O3": "2 Mg at 2.11 Å and 4 Mn (2 at 2.18 and 2 at 2.26 Å)"}, "shortest_distances_of_other_pairs_Å": {"Mg–Mg": 3.06, "Mn–Mn": 3.06, "Mg–Mn": 3.06}, "lowest_mixture_of_other_formulas": [{"formula": "MnO", "space_group": "Fm-3m", "share_of_atoms": 0.571, "formation_energy_eV_per_atom": -1.97, "structure_is_from": "the Materials Project"}, {"formula": "MgO", "space_group": "Fm-3m", "share_of_atoms": 0.429, "formation_energy_eV_per_atom": -3.047, "structure_is_from": "the Materials Project"}], "energy_above_that_mixture_meV_per_atom": 27}, "structure": {"cell": {"a": 3.059, "b": 4.356, "c": 21.646}, "sites": [["Mg", "2a", 0, 0, 0], ["Mg", "4i", 0, 0, 0.1412], ["Mn", "4i", 0, 0, 0.2851], ["Mn", "4i", 0, 0, 0.4286], ["O", "2d", 0.5, 0, 0.5], ["O", "4j", 0.5, 0, 0.0703], ["O", "4j", 0.5, 0, 0.2085], ["O", "4j", 0.5, 0, 0.3565]], "relaxed_in": "r²SCAN+U (U = 1.7 eV on Mn)", "before_relaxation": {"source": "a calculated one from the Materials Project", "space_group": "Immm", "cell": {"a": 3.12, "b": 4.412, "c": 21.891}, "sites": [["Mg", "2a", 0, 0, 0], ["Mg", "4i", 0, 0, 0.1411], ["Mn", "4i", 0, 0, 0.2858], ["Mn", "4i", 0, 0, 0.4289], ["O", "2d", 0.5, 0, 0.5], ["O", "4j", 0.5, 0, 0.0702], ["O", "4j", 0.5, 0, 0.209], ["O", "4j", 0.5, 0, 0.3572]]}}, "notes_on_the_results": {"notes": ["Through its 6 O, Mg1 shares edges with 4 Mg and 8 Mn, and corners with 6 Mg (Mg–O–Mg 180°). Through its 6 O, Mg2 shares edges with 3 Mg and 9 Mn, and corners with 4 Mg (Mg–O–Mg 177 to 180°) and 2 Mn. Through its 6 O, Mn1 shares edges with 5 Mg and 7 Mn, and corners with 2 Mg and 4 Mn (Mn–O–Mn 173 to 180°). Through its 6 O, Mn2 shares edges with 8 Mg and 4 Mn, and corners with 6 Mn (Mn–O–Mn 179 to 180°).", "Occupations of the d shells' natural orbitals, out of 1 for each spin, with U = 1.7 eV on Mn: Mn1, majority 1.00 × 2, 0.99 × 3 and minority 0.11, 0.10, 0.04 × 3; Mn2, majority 1.00 × 3, 0.99 × 2 and minority 0.11 × 2, 0.04 × 3."]}, "run_times": {"relaxation_and_ground_state": ["The learned potential PET-OMat, first guess at the structure, which DFT may not use (14 atoms): 8 s on 4 vCPUs (Intel Xeon).", "r²SCAN+U single point, 9 runs (14 atoms, spin-polarised): from 13 s to 24 s (both of those: 144 k-points, light settings) on 4 vCPUs (AMD EPYC), summing to 2.7 min.", "r²SCAN+U single point, 19 runs (spin-polarised): from 9 s (28 atoms, 72 k-points, light settings) to 17 s (28 atoms, 162 k-points) on 16 vCPUs (AMD EPYC), summing to 3.7 min.", "r²SCAN+U relaxation, 2 runs (spin-polarised, 5 steps): 11 s (28 atoms, 40 k-points) and 12 s (14 atoms, 144 k-points) on 16 vCPUs (AMD EPYC).", "r²SCAN+U single point with band energies, 2 runs (28 atoms, 162 k-points, spin-polarised): 32 s (bands at 42 k-points) and 35 s (bands at 98 k-points) on 16 vCPUs (AMD EPYC).", "Together these used 95 vCPU-minutes."]}}